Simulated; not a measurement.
{"formula": "VCrB", "space_group": "Cmcm", "property": "optical response and colour of a metal", "method": {"name": "r²SCAN", "program": "dft", "known_error": "In our tests on 21 metals, its reflectance near 633 nm missed the measured one by 4 percentage points in the median, but by 19 to 28 in copper, TiN and AuAl₂, and in an earlier test by 38 in VN."}, "notes": ["The spectrum is that of independent particles, without local fields or spin–orbit coupling. The free electrons' damping isn't calculated, but taken as 0.1 eV. The transitions between bands are smeared by 0.1 eV, and their lifetimes, which would smooth peaks and dips, are left out.", "A reflectance is a flat surface's at normal incidence, and the colour is that of its mirror reflection in daylight. They and ε are means over polarisations. The film is free-standing and has that mean ε, and the sunlight is AM1.5G. The sphere is far smaller than the wavelength, and a value for a range is a mean over photon energy. The dip is the lowest clear local minimum from 390 to 750 nm, and its place is only rough.", "These are the figures of the magnetic order that is given, and can change much with that order. The plasma energy and colour can be far off if the moments are false.", "The lowest plasmon is taken as the first energy at which ε₁ rises through zero with an ε₂ under 2, or under 5 if that zero is sharp. The strongest peak of energy loss can lie far higher. Over 8 eV ε₁ often grazes zero, so the plasmon can be many eV wide, and another zero could have counted. Its energy hasn't been tested against measurement.", "The remaining notes are on the crystal's structure and ground state.", "r²SCAN puts the magnetic metals Cr, Fe and Co too low in energy beside many of their compounds, so one that has been made can seem unstable, most of all where that element is among its competing phases.", "r²SCAN can give a metal moments that are too large, or that the real one lacks, and can choose the wrong order."], "structure": {"cell": {"a": 2.988, "b": 13.842, "c": 2.959}, "sites": [["V", "4c", 0, 0.0862, 0.25], ["Cr", "4c", 0, 0.2994, 0.25], ["B", "4c", 0, 0.4652, 0.25]], "relaxed_in": "r²SCAN", "starting_structure": "a calculated one from the Alexandria database"}, "values": {"unscreened_plasma_energy_of_free_electrons_eV": 1.97, "least_unscreened_plasma_energy_over_polarisations_eV": 1.5, "polarisation_of_plasmon_and_onset": "along c", "lowest_plasmon_eV": 11.88, "interband_onset_eV": null, "reflectance_percent": {"450 nm": 54, "550 nm": 58, "633 nm": 59, "650 nm": 59}, "permittivity_at_633_nm": {"ε1": 9.4, "ε2": 34}, "dip_in_reflectance": {"wavelength_nm": 400, "reflectance_percent": 54}, "interband_ε2": {"0.5 eV": 48, "0.75 eV": 26, "1 eV": 31, "1.25 eV": 37, "1.5 eV": 34, "2 eV": 34, "3 eV": 23, "5 eV": 11}, "colour_CIELAB": {"L*": 80, "a*": 0, "b*": 3, "C*": 3}, "sunlight_absorbed_by_an_opaque_piece_percent": 42, "daylight_through_a_10_nm_film_percent": 14, "width_of_hyperbolic_range_eV": 0.0, "absorption_of_a_small_sphere_in_water_um2_per_um3": {"400 to 700 nm": 9.0, "700 to 1350 nm": 2.8}, "mean_interband_ε2_from_800_to_2500_nm": 34}, "ground_state": {"method": "r²SCAN", "program": "dft", "energy_above_hull_meV_per_atom": 81, "magnetic_order": "antiferromagnetic"}, "notes_on_the_results": {"notes": ["The free electrons' plasma energy is 1.97 eV (1.8 along a, 1.5 along b and 2.5 along c). The plasmon is given for light polarised along c, where the crystal conducts best. That polarisation's ε₁ first rises through zero at 0.22 eV, but with an ε₂ of 99 that is too damped to count as a plasmon. The lowest zero that is sharp, or has little loss, is the plasmon at 11.88 eV.", "Up to 8 eV, the mean ε₂ of the transitions between bands has local peaks of 49 at 0.5 eV and 38 at 1.2 eV. For light polarised along c, the ε₂ of the transitions between bands is already over 1 at 0.3 eV, the lowest energy that is looked at, so no onset is given. A clear window, in which it stays under 1 just above the plasmon, is looked for only where the plasmon lies under 5 eV.", "At 633 nm, depending on the polarisation, it reflects 63% along a, 57% along b and 56% along c, a contrast of 7 points.", "The absorption of a small sphere of it in water has no strong, clear peak between 0.5 and 5 eV, but rises to 45 μm² per μm³ by 5 eV. The sphere's plasmon needs ε₁ near −3.5 and a small ε₂.", "From 2.53 eV to 2.95 eV, ε₁ is negative for one polarisation and positive for another, and that is the widest of several such stretches. But to count as hyperbolic it has to be larger in size than ε₂ in both, and no such range is 0.05 eV wide. Within that stretch it comes nearest at 2.72 eV, where ε is −1.1 + 26i along a, 9.2 + 23i along b and 2.9 + 22i along c."]}, "run_times": {"this_property": ["r²SCAN single point with independent-particle optics (6 atoms, 1,512 k-points, 756-point k-mesh for the optics, 74 bands, k·p interpolation between the k-points, spin-polarised): 4.8 min on 4 vCPUs (Intel Xeon)."]}}